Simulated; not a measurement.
{"formula": "Nb3V", "space_group": "Fm-3m", "property": "magnetocrystalline anisotropy and orbital moments", "method": {"name": "r²SCAN with spin–orbit coupling, in the projected form, by second variation, summed by tetrahedra", "program": "dft", "known_error": "On 20 ferromagnetic metals in our tests, given their measured structures and orders, it had the measured easy direction for 16 and the anisotropy constant within a factor of two for 10, but another order can reverse its sign. r²SCAN has no unique form for spins that can tilt. On 60 random magnets with small cells, in the DFT code but with smearing, older PAW data and coarser k-meshes, the spin–orbit part in its multicollinear form, which we trust less, differed from the projected form's by a median of 21%, and had the other sign for 6. In the projected form, second variation came within 10% of self-consistent runs for 56 of the 58 of those that had both."}, "notes": ["In the calculated order, spins are opposed in half of the V–V pairs at 4.60 Å and in all at 6.51 Å. The real crystal's pattern can be another.", "The anisotropy is for 0 K, and includes the dipolar energy. We haven't tested the orbital moments against measurements.", "An element's sites are numbered as they come in the structure.", "The remaining notes are on the crystal's structure and ground state.", "r²SCAN can give a metal moments that are too large, or that the real one lacks, and can choose the wrong order."], "caution": "The crystal's structure or ground state is in some doubt; see the notes after the results.", "values": {"anisotropy_constant_MJ_per_m3": -0.13, "anisotropy_energy_meV_per_magnetic_atom": -0.058, "easy_plane_at_right_angles_to": "[1 1 −1]", "direction_is_clear_of_the_k_point_error": true, "orbital_moments_μB": {"spins along [1 1 −1]": {"Nb2": -0.009, "V": -0.052}, "spins along [1 −1 0]": {"Nb2": -0.007, "V": -0.06}}}, "structure": {"cell": {"a": 6.506}, "sites": [["Nb", "4a", 0, 0, 0], ["Nb", "8c", 0.25, 0.25, 0.25], ["V", "4b", 0.5, 0.5, 0.5]], "relaxed_in": "r²SCAN", "starting_structure": "a calculated one from the Open Quantum Materials Database"}, "ground_state": {"method": "r²SCAN", "program": "dft", "energy_above_hull_meV_per_atom": 57, "magnetic_order": "antiferromagnetic"}, "notes_on_the_results": {"notes": ["Spin–orbit coupling is added to the collinear state by second variation. In r²SCAN the spin moments within atomic spheres are Nb2 ±0.17, V ±1.61 μB.", "The spins lie in the plane at right angles to [1 1 −1]. Along [1 1 −1] they cost 0.058 meV per magnetic atom more, so K = −0.134 MJ/m³, to within about 0.026 from the k-points and how they are summed. The order has less symmetry than the crystal, and this is for the domain whose spins are reversed by the shortest step along [110] and kept by that along [011].", "In meV per magnetic atom, the energy along [1 −1 0] less that along [1 1 −1] is made of −0.0343 from spin–orbit coupling in second variation with smearing, −0.0225 from removing the smearing and −0.0007 from the dipolar fields between the atoms (without a sample's shape). Half the change in each element's spin–orbit energy is Nb −0.0353, V +0.0011. That splits what two elements cause together equally between them, and would add up to the first part if second order were exact. The shares leave out what removing the smearing adds, so they are at best a rough guide to which element causes the anisotropy.", "Orbital moments are means over a site's atoms, projected on orthogonalised (Löwdin) atomic orbitals, in second variation, and positive where parallel to the atom's spin.", "The dipolar part is summed over the spin density of the run without spin–orbit coupling. It leaves out each atom's field on itself, taking an atom to be all the points that lie nearest to it. With touching spheres as the atoms, it would be +0.000 meV per magnetic atom, in place of −0.001.", "In its projected form, r²SCAN sees the spin density only along the direction that is being tested, so a tilt of the spins away from that direction has no exchange field.", "The finest k-mesh has 2,048 points. The directions' energies are summed on it by tetrahedra, which have no smearing but converge more slowly with the k-mesh. The density, the spin and orbital moments and the elements' shares have a Gaussian smearing of 0.1 eV. The PAW data and the cutoff, of 429 eV, are the defaults of the DFT code.", "The remaining notes are on the crystal's structure and ground state.", "In its magnetic order, a distortion strains the crystal by up to 1.1%, which is averaged out in the structure that is given."]}, "run_times": {"this_property": ["r²SCAN single point (8 atoms, 256 k-points, spin-polarised): 14 s on 4 vCPUs (Intel Xeon).", "NumPy and SciPy, dipolar sum over the spin density: 4 s on 4 vCPUs (Intel Xeon).", "r²SCAN single point with force-theorem magnetic anisotropy, continued from the converged state (8 atoms, 256 k-points, 2,048-point k-mesh for the non-self-consistent bands, spin-polarised): 2.0 min on 4 vCPUs (Intel Xeon).", "Together these used 9.2 vCPU-minutes."]}}